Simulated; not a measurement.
{"formula": "NbAsO4", "space_group": "P-1", "property": "effective masses", "method": {"name": "r²SCAN+rVV10 without spin–orbit coupling or phonons, as the bare bands' conductivity masses, averaged over each edge's carriers at 300 K", "program": "The DFT code and BoltzTraP2 26.3.1", "known_error": "In our tests against HSE06 with spin–orbit coupling, r²SCAN's mean masses were 8% off for the electrons of 12 semiconductors and 13% off for the holes of nine, which were mostly too light."}, "notes": ["A carrier's mass is the harmonic mean over directions.", "The distance to the next band is the least at one k-point, among the states within 0.1 eV of the edge.", "Coordinates of k are in the reciprocal axes of the conventional cell.", "The remaining notes are on the crystal's structure and ground state.", "The gap in r²SCAN+rVV10 is typically 20 to 30% too narrow, by our tests."], "caution": "The crystal's structure or ground state is in some doubt; see the notes after the results.", "values": {"electron_mass_mₑ": 2.3, "electron_masses_by_direction_mₑ": {"at 14° from [110]": 1.4, "at 8° from [1−10]": 2.2, "at 8° from c": 7.0}, "electron_mass_within_layers_mₑ": 1.8, "electron_density_of_states_mass_mₑ": 3.8, "effective_density_of_conduction_states_at_300_K_per_cm3": 1.9e+20, "conduction_bottom_at": "near k = (−0.44, 0.51, 0.35)", "distance_to_the_next_conduction_band_eV": 0.34, "hole_mass_mₑ": 2.5, "hole_masses_by_direction_mₑ": {"at 27° from [1−1−1]": 1.3, "at 5° from [11−1]": 4.5, "at 24° from [101]": 5.2}, "hole_mass_within_layers_mₑ": 2.3, "hole_density_of_states_mass_mₑ": 4.3, "effective_density_of_valence_states_at_300_K_per_cm3": 2.2e+20, "valence_top_at": "near k = (−0.28, 0.02, 0.23)", "distance_to_the_next_valence_band_eV": 0.42}, "structure": {"cell": {"a": 5.117, "b": 5.119, "c": 6.746, "alpha": 103.34, "beta": 101.06, "gamma": 102.23}, "sites": [["Nb", "2i", 0.1592, 0.2948, 0.435], ["As", "2i", 0.4726, 0.7996, 0.1759], ["O", "2i", 0.0974, 0.5318, 0.6898], ["O", "2i", 0.2003, 0.0206, 0.6316], ["O", "2i", 0.2737, 0.0304, 0.2296], ["O", "2i", 0.43, 0.6036, 0.3658]], "relaxed_in": "r²SCAN+rVV10", "starting_structure": "a calculated one from the Alexandria database"}, "ground_state": {"method": "r²SCAN+rVV10", "program": "dft", "energy_above_hull_meV_per_atom": 40, "magnetic_order": "none"}, "notes_on_the_results": {"notes": ["The remaining notes are on the crystal's structure and ground state.", "Another structure of this formula, one built by analogy with a form of BiNbO₄, in space group P-1 too but with its atoms arranged differently, lies 18 meV per atom below the crystal."]}, "run_times": {"this_property": ["r²SCAN+rVV10 single point with band energies, 5 runs (12 atoms, 72 k-points): from 7 s (bands at 320 k-points) to 11 s (bands at 268 k-points) on 16 vCPUs, summing to 43 s.", "r²SCAN+rVV10 single point with band energies (12 atoms, 72 k-points, bands at 2 k-points): 13 s on 4 vCPUs (Intel Xeon).", "BoltzTraP2, band interpolation and Boltzmann transport (12 atoms, 4 bands, 696 irreducible k-points): 22 s on 4 vCPUs (AMD EPYC).", "Together these used 14 vCPU-minutes."]}}